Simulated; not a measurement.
{"material": "amorphous Hf₇₈Si₂₂ oxide", "nominal_atomic_percent": {"Hf": 26.0, "O": 66.67, "Si": 7.33}, "how_its_cells_were_made": "The learned potential PET-MAD-S 1.6 cooled 6 melts of about 100 atoms (starting temperature 4200 to 4500 K) at 93 to 99 K/ps, with its pressure corrected to DFT's, to 45% of their starting temperature, and then to 300 K in a few ps. VASP, in r²SCAN+rVV10 without spin, then relaxed each glass's atoms and volume at 0 K. Springs kept the hot anions from pairing. So fast a quench leaves more disorder than a real glass has, and the composition may really crystallise or unmix.", "cell": "Number 6 of 6. One cell's values scatter about the glass's.", "atoms_in_the_cell": {"Hf": 26, "O": 66, "Si": 7}, "structure": {"method": "A learned potential's quench, last relaxed in r²SCAN+rVV10 by our DFT code.", "cubic_cell_side_angstrom": 10.803, "positions_angstrom": {"Hf": [[4.8, 10.06, 8.16], [7.5, 1.61, 2.92], [6.43, 2.99, 0.21], [4.81, 1.21, 4.95], [1.28, 3.22, 0.96], [9.1, 6.56, 3.59], [9.5, 0.72, 5.98], [0.04, 8.61, 6.31], [5.42, 10.25, 0.59], [10.02, 10.29, 2.8], [7.33, 5.73, 8.58], [3.66, 5.98, 7.6], [5.05, 6.29, 3.93], [0.49, 5.83, 8.94], [7.14, 3.64, 5.47], [3.54, 8.73, 5.67], [1.6, 3.33, 6.76], [10.52, 3.57, 3.8], [1.58, 1.01, 4.15], [3.15, 9.29, 2.43], [6.62, 6.88, 0.96], [1.86, 6.18, 4.19], [9.16, 4.54, 0.35], [6.61, 9.09, 3.28], [2.22, 8.44, 9.51], [9.64, 8.17, 0.41]], "O": [[3.01, 10.32, 4.27], [2.6, 7.36, 2.82], [6.75, 9.11, 7.64], [0.47, 7.41, 10.44], [7.06, 8.32, 5.07], [3.61, 6.47, 5.5], [4.73, 8.35, 4.1], [9.74, 7.33, 5.25], [10.35, 3.8, 1.79], [0.24, 10.54, 7.12], [8.13, 10.41, 3.39], [1.1, 10.32, 9.59], [5.76, 3.1, 9.13], [7.97, 4.06, 7.38], [0.21, 2.08, 5.4], [10.55, 3.86, 7.81], [4.89, 3.36, 1.36], [0.08, 5.73, 3.29], [1.47, 2.59, 2.93], [9.66, 1.56, 3.0], [6.95, 6.92, 3.03], [7.4, 8.86, 1.19], [6.97, 5.1, 10.65], [8.62, 3.15, 9.75], [2.67, 4.6, 0.96], [6.44, 10.32, 9.59], [1.61, 1.75, 8.02], [5.0, 5.91, 1.75], [6.13, 5.27, 5.12], [0.04, 10.34, 4.66], [8.05, 7.04, 7.26], [6.05, 2.64, 3.97], [1.3, 10.66, 2.37], [9.75, 8.29, 2.58], [0.36, 4.4, 10.36], [8.73, 6.4, 1.23], [10.32, 10.12, 0.76], [6.71, 7.55, 9.75], [4.85, 10.35, 6.12], [2.03, 9.19, 0.66], [8.87, 8.97, 9.51], [4.1, 8.04, 7.48], [9.09, 1.63, 7.65], [5.75, 0.13, 3.48], [2.62, 9.94, 7.69], [4.34, 1.15, 8.39], [2.69, 6.51, 9.32], [3.59, 3.68, 7.55], [2.97, 1.96, 5.3], [8.13, 1.84, 5.06], [4.09, 9.32, 9.91], [3.86, 0.13, 1.44], [1.64, 8.01, 5.27], [1.7, 5.28, 7.35], [9.27, 5.86, 9.43], [5.64, 2.41, 6.5], [8.89, 9.56, 6.4], [5.06, 8.6, 1.69], [0.7, 7.78, 7.96], [3.59, 4.86, 3.42], [7.85, 3.31, 1.62], [5.51, 5.57, 7.98], [1.37, 1.39, 0.32], [8.74, 4.51, 4.33], [6.61, 1.12, 1.04], [1.23, 4.35, 4.99]], "Si": [[7.32, 8.99, 9.21], [1.12, 10.61, 0.53], [4.81, 2.63, 7.93], [7.73, 8.41, 6.49], [1.42, 0.19, 8.13], [4.0, 4.61, 1.83], [9.12, 3.14, 8.18]]}}, "density": {"method": "The volume that VASP's r²SCAN+rVV10 gave after the learned potential's quench.", "known_error": "It was 4% from the measured density (root mean square) in 45 oxide glasses and dense films.", "g_per_cm3": 7.76}, "thermal_conductivity": {"method": "Calculated by the harmonic theory of Allen and Feldman, in r²SCAN+rVV10 without spin, by our plane-wave PAW DFT code. That relaxed the cell's atoms again at its volume, to 0.003 eV/Å, and found its force constants by perturbation theory, at 500 eV and Γ. They were interpolated to 4×4×4 wavevectors, with the long-ranged forces of the Born charges. A mode's diffusivity sums its couplings to the others by the heat flux, and we gave that sum's delta function a Gaussian's standard deviation of 1.2 meV, which is four spacings of the lower half of the modes. The modes have Bose–Einstein statistics, and the structure is frozen at every temperature. Anharmonicity, the long free paths of sound waves, any electrons' heat and a film's interfaces are left out.", "known_error": "It usually reads low, and it failed its check on films. For about 55 bulk oxide glasses at room temperature, it gave a median 0.8 of the measured value, and 0.65 to 1.1 for eight in ten. About a quarter of those were measured as diffusivities, which we multiplied by our own heat capacities. For 19 oxide and nitride films the median was 0.8 too, but that range was 0.5 to 1.6, and it predicted the changes between one laboratory's films no better than assuming none. In–Zn and In–Ga–Zn oxides read 0.45 to 0.75, and no oxide of Hf or Zr could be checked. Other temperatures are nearly unchecked, and the cold values can be much lower still, as Si₃N₄'s was at 100 K.", "cautions": ["Some of these results are doubtful; see the notes after them."], "at_300_k_w_per_m_k": 0.743, "along_x_y_and_z_at_300_k_w_per_m_k": [0.729, 0.742, 0.758], "by_temperature_w_per_m_k": {"100 K": 0.375, "150 K": 0.511, "200 K": 0.613, "250 K": 0.688, "300 K": 0.743, "400 K": 0.813, "500 K": 0.853, "600 K": 0.878}, "notes_on_the_results": {"cautions": ["In this cell, some interpolated modes away from Γ are imaginary, and are left out."]}}, "dielectric_response": {"method": "Perturbation theory in r²SCAN+rVV10 by our DFT code, on a shifted 2×2×2 mesh, with the ions' part from the harmonic modes at Γ. One soft mode can dominate that part in a cell.", "known_error": "These weren't themselves checked against measurements. In 356 oxide cells both constants were a median 2% above those of a method in VASP, whose static constant erred by about 25% against measured oxides. That one was 1.6 to 1.8 times too high for five of nine films with much La or Zr, and only 0.4 to 0.6 of the four highest measured constants, those of Nb₂O₅, SrTa₂O₆, LaLuO₃ and a bismuth borate.", "electronic_dielectric_constant": 3.84, "static_dielectric_constant": 16.9, "mean_born_charges_e": {"Hf": 4.85, "O": -2.31, "Si": 3.7}}, "run_times": ["r²SCAN+rVV10 relaxation, perturbation theory with a field and Allen–Feldman sums in our DFT code (99 atoms): 717 s on 16 vCPUs (AMD EPYC)."]}